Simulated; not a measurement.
{"material": "amorphous SiO₂/largely crystalline HfO₂ with an oxide layer of 75% Y and 25% Mg", "family": "dipole layers between amorphous silica and largely crystalline hafnia", "design": {"dopant": "Mg", "codopant": "Y", "share": 75}, "added_cations_1e14_per_cm2": {"Mg": 1.81, "Y": 5.44}, "method": "Learned potentials made this structure. NEP89 quenched the two films, and PET-MAD relaxed them, and then, with every mass set to 25 u, melted the middle of the stack at 5000 K, held it at 3200 K for 4.5 ps, cooled it to 1400 K in 9 ps and then to 100 K, and relaxed it. r²SCAN at 500 eV (PAW, Γ point, dipole correction) then relaxed it for up to 12 steps, towards 0.12 eV/Å. Atoms tagged 0 stayed where the potentials put them, and those tagged 2 moved as one body. The undoped stacks' and crystalline oxides' values were calculated beforehand in the DFT code, with the same PAW files. A threshold shift is the vacuum step of a blank, which is the same stack with a layer of HfO₂, less this stack's.", "check_against_measurements": "This method missed its check: for six elements, differences between mean shifts were 0.32 V off, where 0.25 was allowed and predicting no change gives 0.44. That supports a large change's direction, and not its size. The other quantities are unchecked. Measured with Y alone, in other stacks: −0.14 V for 0.1 nm of its oxide, and −0.22 V for 0.7 nm (Zheng et al., IEEE Transactions on Electron Devices, 2022).", "limits": "There is no silicon channel, gate metal or fixed charge, and the layer was put at the interface by hand. The potentials have no explicit long-range electrostatics. PET-MAD's energies favour large dipoles more than r²SCAN's do, so it probably exaggerates differences between layers. The slab's free faces can set its gap. The melt's height is fixed by an assumed volume for each oxide, which the added thickness mostly repeats.", "note": "This is one small glass. Its step scatters from glass to glass by 0.6 to 1.2 V, depending on the layer, so only the mean of many is a prediction. A state's shares are as the DFT code divides it among the atoms, and another division would give other shares.", "zero_of_the_shifts": "The blank only adds HfO₂ to HfO₂, which should shift nothing, yet its vacuum step lies 0.26 ± 0.05 V from that of the stack with no layer, for an unknown cause. So the zero of these shifts is unsure by about that much, and those from the blank were mostly more negative than the measured ones.", "threshold_shift_of_all_cells_V": {"mean": -0.417, "standard_error": 0.074, "cells": 127, "mean_from_the_stack_with_no_layer": -0.151}, "r2SCAN": {"vacuum_step_hafnia_less_silica_eV": -1.069, "slab_gap_eV": 4.279, "highest_filled_state_shares": {"O": 0.94, "Si": 0.04, "Hf": 0.0, "Y": 0.0, "Mg": 0.01}, "lowest_empty_state_shares": {"O": 0.41, "Si": 0.0, "Hf": 0.59, "Y": 0.0, "Mg": 0.0}, "threshold_shift_V": -0.558, "largest_force_left_eV_per_angstrom": 0.091, "dopants": {"Mg": {"effective_coordination_number": 4.53, "oxygen_bond_angstrom": 2.057, "share_of_its_oxygens_on_Si": 0.6, "share_of_its_oxygens_on_Hf": 0.5}, "Y": {"effective_coordination_number": 4.83, "oxygen_bond_angstrom": 2.232, "share_of_its_oxygens_on_Si": 0.46, "share_of_its_oxygens_on_Hf": 0.58}}, "Si_O_Si_bridges": 41, "oxygens_on_one_Si": 14, "O_O_bonds": 0}, "structure_from_the_learned_potentials": {"cell_angstrom": [10.5, 10.5, 29.0], "elements": "O O O Si O Si Si Si O O O O O O Si O Si Si O O O O O O Si O Si O O Si Si Si O Si O O O Si Si O O O O O O O O Si O O O Si O Si O O O O O O Si O Si O Si O Si O Si O Si O O O O O O O Hf O O O O O O Hf Hf Hf O Hf O Hf O O Hf O O O O O O O O O O Hf O O Hf O O O O Hf O Hf Hf O O O O Hf O Hf O O Hf O O O Hf Hf O O Hf Hf Hf Hf O Hf Hf O O Hf Y O Y O O Mg O O O O Y O Mg Y O O Y Y O", "tags": "1010001111111110011110001100010101011111001110111010111000000010011100001121121121221222111112221212112112221122111122222121122111112122222122211111111111111111111", "positions_angstrom": [[9.174, 8.815, 10.123], [4.009, 0.845, 5.822], [0.117, 4.84, 12.14], [4.506, 9.771, 5.937], [3.148, 3.468, 6.29], [2.521, 4.906, 6.886], [3.443, 4.63, 9.748], [8.818, 3.004, 9.248], [6.671, 3.904, 12.186], [1.176, 7.917, 10.025], [8.464, 5.662, 13.341], [8.483, 9.786, 12.619], [2.788, 3.186, 9.887], [9.892, 7.532, 12.308], [6.494, 4.206, 10.593], [4.399, 2.02, 8.182], [7.486, 9.611, 6.128], [3.762, 1.86, 9.785], [4.304, 5.405, 13.342], [2.636, 0.821, 10.438], [6.863, 4.233, 14.72], [7.993, 0.663, 5.987], [10.472, 0.589, 6.372], [8.596, 8.468, 5.714], [7.761, 4.193, 13.396], [7.157, 5.653, 10.254], [9.773, 7.464, 6.27], [3.448, 8.718, 5.226], [9.188, 4.302, 8.4], [1.853, 0.899, 11.894], [3.411, 1.947, 6.885], [8.727, 8.532, 11.631], [0.634, 7.739, 5.381], [10.242, 3.256, 12.04], [2.069, 1.305, 7.543], [0.972, 2.26, 12.312], [1.292, 9.429, 14.837], [2.579, 9.489, 15.74], [3.688, 6.254, 12.101], [7.285, 3.018, 9.818], [2.666, 6.396, 6.178], [0.243, 10.16, 8.767], [2.931, 8.004, 16.311], [8.966, 3.08, 13.106], [5.003, 4.467, 10.112], [9.349, 5.873, 6.197], [5.886, 9.806, 9.857], [4.366, 0.553, 13.786], [0.944, 10.137, 12.168], [8.902, 1.745, 8.266], [5.015, 1.838, 10.794], [9.834, 4.478, 6.911], [2.834, 5.563, 10.933], [10.029, 6.056, 13.081], [9.727, 2.857, 10.56], [1.863, 9.152, 7.066], [10.144, 7.732, 7.847], [6.03, 9.548, 5.356], [9.42, 3.087, 6.106], [0.948, 4.583, 7.06], [9.185, 1.55, 6.665], [3.348, 5.159, 8.243], [6.276, 7.019, 10.39], [7.209, 9.273, 7.691], [2.166, 7.961, 5.952], [3.002, 7.545, 12.794], [0.024, 8.593, 9.196], [7.228, 7.912, 11.398], [1.078, 0.036, 7.427], [4.611, 9.432, 7.535], [5.838, 8.989, 8.489], [5.655, 7.423, 8.878], [0.614, 2.418, 18.227], [2.656, 0.248, 16.756], [1.616, 4.295, 23.722], [3.939, 9.774, 14.776], [8.137, 7.947, 19.276], [4.055, 0.786, 23.772], [9.778, 0.874, 18.201], [0.264, 4.164, 16.447], [1.651, 2.548, 21.765], [5.785, 2.611, 18.178], [1.615, 0.795, 23.718], [6.867, 7.789, 23.722], [0.367, 0.787, 20.116], [5.492, 4.289, 22.248], [0.244, 4.292, 22.246], [8.161, 6.038, 23.346], [0.51, 4.412, 19.926], [7.16, 2.55, 19.586], [3.161, 5.84, 17.868], [1.881, 6.131, 19.568], [5.773, 6.046, 18.168], [4.057, 4.288, 23.772], [5.492, 0.787, 22.25], [9.305, 0.791, 23.774], [5.49, 10.206, 12.968], [1.653, 9.54, 21.764], [0.191, 9.471, 18.204], [9.308, 4.29, 23.772], [2.883, 0.692, 19.647], [0.56, 7.731, 20.165], [9.624, 2.543, 21.956], [2.678, 3.846, 15.104], [8.401, 5.842, 17.678], [8.159, 9.538, 23.348], [9.629, 9.543, 21.958], [4.376, 2.538, 21.959], [6.71, 9.469, 19.664], [3.038, 4.335, 19.918], [6.902, 6.04, 21.763], [9.627, 6.04, 21.953], [2.966, 8.048, 19.167], [4.493, 4.265, 18.419], [5.749, 7.708, 20.179], [9.762, 4.305, 18.24], [8.158, 2.54, 23.349], [4.377, 9.537, 21.956], [6.903, 9.534, 21.765], [6.867, 4.292, 23.719], [1.617, 7.788, 23.716], [4.622, 3.83, 14.651], [1.653, 6.036, 21.76], [9.573, 7.732, 17.877], [0.546, 6.298, 17.952], [4.377, 6.038, 21.956], [0.241, 0.793, 22.249], [5.729, 0.774, 20.115], [3.139, 2.745, 17.896], [5.769, 4.305, 20.098], [1.619, 9.512, 19.684], [1.964, 2.559, 19.686], [9.309, 7.788, 23.769], [8.072, 0.431, 19.178], [0.244, 7.789, 22.244], [5.495, 7.787, 22.249], [2.908, 6.037, 23.344], [2.907, 2.539, 23.347], [4.057, 7.787, 23.773], [7.143, 6.057, 19.646], [2.908, 9.536, 23.346], [6.901, 2.538, 21.766], [6.864, 0.788, 23.719], [4.459, 7.574, 17.665], [4.42, 0.881, 18.137], [3.048, 1.035, 13.021], [1.483, 2.323, 16.195], [9.066, 8.45, 16.163], [5.423, 9.359, 18.04], [6.688, 5.638, 16.338], [5.553, 7.295, 15.799], [4.913, 1.821, 14.605], [8.605, 2.63, 18.099], [8.265, 4.369, 19.829], [6.616, 0.554, 11.275], [10.093, 0.935, 16.169], [1.405, 8.314, 11.86], [1.689, 5.721, 15.961], [4.992, 4.48, 16.395], [5.044, 6.935, 11.464], [9.773, 9.844, 14.689], [5.032, 8.023, 13.882], [0.469, 6.336, 14.314]]}, "structure_after_r2SCAN": {"cell_angstrom": [10.5, 10.5, 29.0], "elements": "O O O Si O Si Si Si O O O O O O Si O Si Si O O O O O O Si O Si O O Si Si Si O Si O O O Si Si O O O O O O O O Si O O O Si O Si O O O O O O Si O Si O Si O Si O Si O Si O O O O O O O Hf O O O O O O Hf Hf Hf O Hf O Hf O O Hf O O O O O O O O O O Hf O O Hf O O O O Hf O Hf Hf O O O O Hf O Hf O O Hf O O O Hf Hf O O Hf Hf Hf Hf O Hf Hf O O Hf Y O Y O O Mg O O O O Y O Mg Y O O Y Y O", "tags": "1010001111111110011110001100010101011111001110111010111000000010011100001121121121221222111112221212112112221122111122222121122111112122222122211111111111111111111", "positions_angstrom": [[8.955, 8.749, 9.94], [4.009, 0.845, 5.822], [-0.236, 4.913, 11.781], [4.506, 9.771, 5.937], [3.148, 3.468, 6.29], [2.521, 4.906, 6.886], [3.31, 4.618, 9.735], [8.664, 3.017, 9.179], [6.734, 3.613, 12.015], [0.982, 7.986, 10.233], [8.245, 5.602, 13.246], [8.259, 9.941, 12.297], [2.661, 3.169, 9.777], [9.556, 7.642, 12.286], [6.355, 4.132, 10.513], [4.399, 2.02, 8.182], [7.486, 9.611, 6.128], [3.677, 1.874, 9.73], [4.27, 5.164, 12.969], [2.569, 0.805, 10.345], [6.686, 4.014, 14.544], [7.993, 0.663, 5.987], [10.472, 0.589, 6.372], [8.596, 8.468, 5.714], [7.681, 4.065, 13.308], [7.034, 5.6, 10.307], [9.773, 7.464, 6.27], [3.448, 8.718, 5.226], [9.188, 4.302, 8.4], [1.712, 0.982, 11.745], [3.411, 1.947, 6.885], [8.492, 8.59, 11.447], [0.634, 7.739, 5.381], [10.092, 3.298, 11.913], [2.069, 1.305, 7.543], [0.926, 2.421, 12.076], [1.106, 9.064, 14.265], [2.32, 9.284, 15.267], [3.537, 6.199, 11.983], [7.072, 3.07, 9.516], [2.666, 6.396, 6.178], [0.243, 10.16, 8.767], [2.678, 7.893, 15.997], [8.999, 3.08, 13.144], [4.851, 4.488, 10.176], [9.349, 5.873, 6.197], [5.899, 9.857, 9.829], [4.185, 0.494, 13.663], [0.708, 10.295, 12.03], [8.902, 1.745, 8.266], [4.884, 1.943, 10.783], [9.834, 4.478, 6.911], [2.611, 5.571, 10.831], [9.764, 6.078, 12.839], [9.359, 2.733, 10.589], [1.863, 9.152, 7.066], [10.144, 7.732, 7.847], [6.03, 9.548, 5.356], [9.42, 3.087, 6.106], [0.948, 4.583, 7.06], [9.185, 1.55, 6.665], [3.348, 5.159, 8.243], [6.153, 6.962, 10.372], [7.209, 9.273, 7.691], [2.166, 7.961, 5.952], [2.937, 7.44, 12.802], [-0.054, 8.603, 9.223], [7.024, 7.872, 11.436], [1.078, 0.036, 7.427], [4.611, 9.432, 7.535], [5.838, 8.989, 8.489], [5.655, 7.423, 8.878], [0.316, 2.325, 17.635], [2.274, 0.125, 16.172], [1.274, 4.208, 23.113], [3.733, 9.588, 14.399], [7.831, 7.874, 18.713], [3.713, 0.699, 23.163], [9.494, 0.792, 17.622], [0.05, 4.099, 15.888], [1.31, 2.461, 21.157], [5.501, 2.567, 17.558], [1.273, 0.708, 23.11], [6.526, 7.702, 23.114], [0.056, 0.704, 19.517], [5.151, 4.202, 21.64], [-0.097, 4.204, 21.638], [7.819, 5.951, 22.738], [0.195, 4.315, 19.339], [6.853, 2.45, 18.979], [2.915, 5.785, 17.462], [1.56, 6.05, 19.026], [5.531, 5.908, 17.662], [3.716, 4.201, 23.164], [5.151, 0.7, 21.641], [8.964, 0.704, 23.166], [5.415, 10.354, 12.825], [1.312, 9.452, 21.156], [-0.079, 9.394, 17.606], [8.967, 4.203, 23.163], [2.589, 0.598, 18.984], [0.197, 7.652, 19.55], [9.282, 2.456, 21.348], [2.43, 3.728, 14.542], [8.154, 5.771, 17.144], [7.817, 9.45, 22.739], [9.287, 9.456, 21.35], [4.034, 2.45, 21.35], [6.408, 9.424, 19.062], [2.728, 4.2, 19.398], [6.561, 5.953, 21.154], [9.285, 5.953, 21.344], [2.672, 7.956, 18.74], [4.188, 4.18, 17.922], [5.383, 7.644, 19.511], [9.496, 4.198, 17.635], [7.816, 2.453, 22.741], [4.036, 9.45, 21.348], [6.562, 9.447, 21.157], [6.526, 4.205, 23.11], [1.275, 7.701, 23.107], [4.379, 3.648, 14.296], [1.312, 5.949, 21.151], [9.31, 7.636, 17.346], [0.296, 6.211, 17.382], [4.036, 5.95, 21.348], [-0.1, 0.706, 21.64], [5.419, 0.718, 19.499], [2.833, 2.691, 17.306], [5.477, 4.193, 19.543], [1.334, 9.437, 19.086], [1.666, 2.448, 19.092], [8.967, 7.701, 23.16], [7.773, 0.357, 18.586], [-0.097, 7.702, 21.635], [5.154, 7.7, 21.641], [2.567, 5.95, 22.736], [2.566, 2.452, 22.739], [3.716, 7.7, 23.164], [6.912, 5.962, 19.084], [2.567, 9.449, 22.738], [6.559, 2.451, 21.158], [6.523, 0.701, 23.11], [4.248, 7.5, 17.321], [4.132, 0.84, 17.411], [2.887, 1.083, 12.913], [1.209, 2.239, 15.601], [8.766, 8.375, 15.647], [5.135, 9.342, 17.454], [6.415, 5.59, 15.869], [5.383, 7.274, 15.39], [4.622, 1.62, 14.729], [8.317, 2.536, 17.494], [7.97, 4.254, 19.244], [6.579, 0.743, 11.173], [9.864, 0.848, 15.598], [1.279, 8.401, 12.129], [1.595, 5.623, 15.513], [4.573, 4.577, 15.894], [4.832, 6.978, 11.313], [9.586, 9.75, 14.218], [5.122, 8.08, 13.492], [0.372, 6.304, 13.923]]}, "run_times": ["melt and quench of 2 cells with the learned potential PET-MAD, 64 runs (163 atoms): 2,088 to 6,359 s each on 4 vCPUs (AMD EPYC, Intel Xeon).", "r²SCAN relaxation, 127 runs (163 atoms): 118 to 863 s each on 16 vCPUs (AMD EPYC, Intel Xeon).", "HSE06 single point, 4 runs (163 atoms): 732 to 803 s each on 16 vCPUs (AMD EPYC, Intel Xeon)."]}